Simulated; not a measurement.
{"material": "amorphous SiO₂/largely crystalline HfO₂ with an oxide layer of 50% Dy and 50% Nd", "family": "dipole layers between amorphous silica and largely crystalline hafnia", "design": {"dopant": "Dy", "codopant": "Nd", "share": 50}, "added_cations_1e14_per_cm2": {"Dy": 3.63, "Nd": 3.63}, "method": "Learned potentials made this structure. NEP89 quenched the two films, and PET-MAD relaxed them, and then, with every mass set to 25 u, melted the middle of the stack at 5000 K, held it at 3200 K for 4.5 ps, cooled it to 1400 K in 9 ps and then to 100 K, and relaxed it. r²SCAN in our DFT code at 500 eV (PAW, Γ point, dipole correction) then relaxed it for up to 12 steps, towards 0.12 eV/Å. Atoms tagged 0 stayed where the potentials put them, and those tagged 2 moved as one body. The undoped stacks' and crystalline oxides' values were calculated beforehand in our DFT code, with the same PAW files. A threshold shift is the vacuum step of a blank, which is the same stack with a layer of HfO₂, less this stack's. The learned potential is poor for open 4f shells, so it melted Y in place of Dy, and only the DFT relaxation tells the two apart. There Dy is trivalent, with its 4f electrons held in the core, so their levels are left out of the gap. The learned potential is poor for open 4f shells, so it melted La in place of Nd, and only the DFT relaxation tells the two apart. There Nd is trivalent, with its 4f electrons held in the core, so their levels are left out of the gap.", "check_against_measurements": "This method missed its check: for six elements, differences between mean shifts were 0.32 V off, where 0.25 was allowed and predicting no change gives 0.44. That supports a large change's direction, and not its size. The other quantities are unchecked. Measured with Dy alone, in other stacks: about −0.25 V from a 1 nm cap, of which an unknown share reached the interface (Van Elshocht et al., Journal of Vacuum Science and Technology B 27, 209, 2009). No measured shift was compared for Nd.", "limits": "There is no silicon channel, gate metal or fixed charge, and the layer was put at the interface by hand. The potentials have no explicit long-range electrostatics. PET-MAD's energies favour large dipoles more than r²SCAN's do, so it probably exaggerates differences between layers. The slab's free faces can set its gap. The melt's height is fixed by an assumed volume for each oxide, which the added thickness mostly repeats.", "note": "This is one small glass. Its step scatters from glass to glass by 0.6 to 1.2 V, depending on the layer, so only the mean of many is a prediction. A state's shares are as our DFT code divides it among the atoms, and another division would give other shares.", "caution": "Some of these results are doubtful; see the notes after them.", "zero_of_the_shifts": "The blank only adds HfO₂ to HfO₂, which should shift nothing, yet its vacuum step lies 0.26 ± 0.05 V from that of the stack with no layer, for an unknown cause. So the zero of these shifts is unsure by about that much, and those from the blank were mostly more negative than the measured ones.", "threshold_shift_of_all_cells_V": {"mean": -0.592, "standard_error": 0.069, "cells": 128, "mean_from_the_stack_with_no_layer": -0.327}, "r2SCAN": {"vacuum_step_hafnia_less_silica_eV": -2.058, "slab_gap_eV": 3.703, "highest_filled_state_shares": {"O": 0.94, "Si": 0.02, "Hf": 0.0, "Dy": 0.02, "Nd": 0.01}, "lowest_empty_state_shares": {"O": 0.43, "Si": 0.0, "Hf": 0.57, "Dy": 0.0, "Nd": 0.0}, "threshold_shift_V": 0.153, "largest_force_left_eV_per_angstrom": 0.101, "dopants": {"Dy": {"effective_coordination_number": 5.03, "oxygen_bond_angstrom": 2.239, "share_of_its_oxygens_on_Si": 0.42, "share_of_its_oxygens_on_Hf": 0.63}, "Nd": {"effective_coordination_number": 5.54, "oxygen_bond_angstrom": 2.416, "share_of_its_oxygens_on_Si": 0.63, "share_of_its_oxygens_on_Hf": 0.47}}, "Si_O_Si_bridges": 39, "oxygens_on_one_Si": 18, "O_O_bonds": 0}, "structure_from_the_learned_potentials": {"cell_angstrom": [10.5, 10.5, 29.0], "elements": "O O O O O Si O Si O O O O Si O Si O Si O Si O O O O Si O Si Si Si O Si O O O Si O Si Si O Si Si O O Si O O Si O Si O O O O O O O Si Si O O O O Si O O O O O O Si O O Si O Hf O O O O Hf Hf O O Hf O O Hf O O Hf O Hf O O O O O Hf O Hf O O O O O O O Hf O O O Hf Hf Hf O O Hf O Hf Hf O O O Hf Hf Hf O O O O O O Hf Hf Hf O O Hf O O O O O O Hf O Dy O O O Nd O Dy Dy O O O O O O Dy Nd O Nd Nd", "tags": "00010111010101100110000000010110111000000010110111001100010111111011110112222121121122112121222212112222122121122112121222111122211211121111121211111111111111111111", "positions_angstrom": [[1.98, 3.914, 7.838], [7.871, 2.614, 7.956], [5.545, 5.747, 6.46], [5.569, 8.059, 10.331], [4.013, 0.08, 5.88], [1.652, 1.27, 12.242], [3.743, 4.586, 10.8], [3.255, 3.957, 12.24], [9.98, 6.447, 5.078], [8.867, 0.538, 16.464], [4.756, 4.007, 8.228], [5.782, 3.109, 10.571], [0.583, 4.335, 8.568], [5.756, 0.103, 10.446], [3.21, 0.127, 14.711], [0.914, 9.46, 8.818], [7.845, 2.907, 6.341], [2.251, 2.728, 11.925], [2.209, 10.332, 9.408], [8.814, 4.104, 5.82], [8.344, 1.584, 5.506], [6.611, 7.559, 8.137], [1.002, 4.284, 5.424], [5.262, 9.753, 6.496], [1.362, 9.98, 6.304], [8.335, 0.04, 6.028], [10.143, 5.045, 5.919], [7.777, 5.202, 13.82], [5.351, 8.254, 5.873], [6.151, 0.453, 15.601], [0.132, 1.149, 12.775], [2.798, 0.661, 8.132], [8.167, 7.123, 10.267], [6.424, 10.444, 11.952], [1.406, 6.29, 15.184], [9.176, 7.733, 5.717], [5.084, 4.227, 6.658], [10.095, 8.07, 7.013], [2.203, 3.553, 6.25], [0.196, 9.522, 7.369], [6.27, 3.27, 6.09], [4.989, 9.603, 8.083], [7.078, 2.96, 11.522], [9.394, 0.018, 7.283], [8.362, 3.276, 10.545], [5.036, 4.329, 9.811], [2.123, 1.965, 5.945], [1.817, 4.742, 14.669], [8.918, 0.872, 9.779], [4.609, 0.893, 15.132], [6.756, 10.362, 6.367], [8.835, 9.25, 5.099], [6.459, 6.105, 14.101], [2.686, 0.489, 13.218], [10.26, 2.956, 8.74], [2.582, 0.539, 6.532], [6.294, 7.138, 6.59], [3.359, 9.39, 10.008], [7.734, 7.048, 5.909], [2.286, 4.991, 13.126], [6.113, 0.179, 17.193], [6.676, 7.061, 9.678], [9.173, 5.84, 13.308], [5.223, 2.387, 20.308], [1.578, 0.569, 10.715], [10.331, 5.324, 7.521], [6.062, 5.574, 9.846], [0.659, 5.111, 9.963], [8.849, 2.357, 9.241], [6.985, 1.506, 12.239], [3.7, 4.014, 5.842], [4.959, 9.422, 9.69], [0.543, 0.74, 18.077], [1.74, 7.35, 22.394], [5.238, 0.666, 23.922], [10.49, 0.98, 22.095], [5.237, 3.474, 23.86], [0.875, 5.349, 17.894], [8.741, 2.099, 22.389], [7.015, 8.861, 19.826], [0.364, 9.093, 15.378], [1.738, 0.667, 23.917], [3.519, 9.163, 19.619], [3.554, 5.613, 18.698], [5.242, 8.727, 23.868], [5.241, 7.351, 22.398], [2.986, 4.472, 15.807], [2.103, 0.755, 15.779], [3.491, 10.015, 23.493], [1.813, 3.606, 19.804], [10.492, 10.017, 23.491], [10.484, 8.484, 17.839], [3.49, 0.981, 22.102], [8.74, 5.914, 23.919], [5.235, 5.913, 23.921], [6.994, 8.759, 21.916], [10.467, 8.69, 19.793], [10.49, 6.233, 22.099], [9.022, 1.397, 18.322], [6.948, 7.857, 18.082], [1.738, 5.913, 23.915], [3.49, 6.234, 22.099], [1.736, 3.474, 23.854], [6.989, 6.234, 22.106], [1.682, 9.659, 20.074], [3.483, 3.503, 21.904], [10.487, 4.763, 23.484], [2.723, 8.201, 17.867], [10.49, 8.754, 21.913], [5.397, 10.175, 19.872], [0.48, 5.119, 19.904], [3.486, 4.764, 23.485], [5.239, 2.099, 22.392], [9.728, 2.988, 17.237], [4.029, 2.91, 18.066], [6.991, 10.017, 23.497], [4.65, 6.539, 16.539], [1.739, 2.098, 22.386], [7.327, 3.742, 19.711], [1.743, 8.725, 23.863], [8.739, 3.475, 23.858], [10.485, 3.505, 21.901], [2.678, 6.329, 17.086], [10.434, 7.452, 14.388], [5.61, 6.313, 18.352], [8.588, 9.971, 19.102], [6.988, 3.508, 21.906], [6.99, 0.984, 22.108], [8.742, 8.726, 23.871], [6.988, 4.97, 17.81], [3.412, 9.049, 15.008], [6.988, 4.764, 23.49], [3.884, 3.918, 19.828], [1.462, 9.733, 17.059], [8.716, 7.663, 20.337], [8.745, 0.668, 23.919], [5.16, 1.24, 18.565], [3.384, 0.19, 18.295], [5.645, 4.945, 19.965], [9.076, 4.857, 19.439], [8.061, 4.29, 15.158], [3.499, 8.757, 21.912], [8.727, 2.243, 20.247], [8.741, 7.353, 22.399], [0.686, 3.652, 14.973], [9.076, 5.124, 17.046], [7.762, 9.56, 12.071], [7.055, 2.293, 18.34], [0.068, 7.848, 12.407], [9.723, 9.876, 11.195], [9.024, 7.022, 15.759], [9.802, 6.137, 11.211], [8.468, 8.932, 16.76], [5.326, 9.748, 12.905], [6.886, 1.826, 15.151], [7.306, 4.035, 12.734], [1.215, 7.017, 20.192], [6.777, 9.487, 15.163], [4.434, 3.589, 13.272], [5.339, 8.13, 14.3], [1.678, 2.709, 17.282], [5.188, 7.636, 20.049], [9.24, 2.064, 14.8], [5.451, 3.806, 15.215]]}, "structure_after_r2SCAN": {"cell_angstrom": [10.5, 10.5, 29.0], "elements": "O O O O O Si O Si O O O O Si O Si O Si O Si O O O O Si O Si Si Si O Si O O O Si O Si Si O Si Si O O Si O O Si O Si O O O O O O O Si Si O O O O Si O O O O O O Si O O Si O Hf O O O O Hf Hf O O Hf O O Hf O O Hf O Hf O O O O O Hf O Hf O O O O O O O Hf O O O Hf Hf Hf O O Hf O Hf Hf O O O Hf Hf Hf O O O O O O Hf Hf Hf O O Hf O O O O O O Hf O Dy O O O Nd O Dy Dy O O O O O O Dy Nd O Nd Nd", "tags": "00010111010101100110000000010110111000000010110111001100010111111011110112222121121122112121222212112222122121122112121222111122211211121111121211111111111111111111", "positions_angstrom": [[1.98, 3.914, 7.838], [7.871, 2.614, 7.956], [5.545, 5.747, 6.46], [5.508, 8.058, 10.324], [4.013, 0.08, 5.88], [1.585, 1.481, 12.068], [3.719, 4.762, 10.644], [3.148, 4.14, 12.033], [9.98, 6.447, 5.078], [8.807, 0.79, 16.055], [4.756, 4.007, 8.228], [5.698, 3.13, 10.53], [0.583, 4.335, 8.568], [5.84, 0.116, 10.356], [3.175, 0.439, 14.492], [0.914, 9.46, 8.818], [7.845, 2.907, 6.341], [2.121, 2.936, 11.686], [2.191, 10.354, 9.4], [8.814, 4.104, 5.82], [8.344, 1.584, 5.506], [6.611, 7.559, 8.137], [1.002, 4.284, 5.424], [5.262, 9.753, 6.496], [1.362, 9.98, 6.304], [8.335, 0.04, 6.028], [10.143, 5.045, 5.919], [7.66, 5.415, 13.555], [5.351, 8.254, 5.873], [6.134, 0.676, 15.331], [0.07, 1.365, 12.647], [2.798, 0.661, 8.132], [8.145, 7.252, 10.229], [6.42, 10.517, 11.896], [1.304, 6.53, 14.869], [9.176, 7.733, 5.717], [5.084, 4.227, 6.658], [10.095, 8.07, 7.013], [2.203, 3.553, 6.25], [0.196, 9.522, 7.369], [6.27, 3.27, 6.09], [4.989, 9.603, 8.083], [7.022, 3.018, 11.427], [9.394, 0.018, 7.283], [8.327, 3.301, 10.493], [5.041, 4.394, 9.766], [2.123, 1.965, 5.945], [1.73, 4.983, 14.37], [8.873, 0.879, 9.728], [4.576, 1.167, 14.962], [6.756, 10.362, 6.367], [8.835, 9.25, 5.099], [6.323, 6.278, 13.846], [2.69, 0.748, 12.987], [10.26, 2.956, 8.74], [2.582, 0.539, 6.532], [6.294, 7.138, 6.59], [3.358, 9.474, 10.052], [7.734, 7.048, 5.909], [2.178, 5.23, 12.832], [6.137, 0.32, 16.921], [6.656, 7.1, 9.675], [9.052, 6.052, 13.036], [5.083, 2.608, 19.859], [1.493, 0.664, 10.622], [10.331, 5.324, 7.521], [6.131, 5.58, 9.84], [0.706, 5.12, 9.942], [8.844, 2.367, 9.222], [6.986, 1.581, 12.178], [3.7, 4.014, 5.842], [4.953, 9.45, 9.684], [0.455, 1.041, 17.69], [1.607, 7.583, 21.934], [5.104, 0.9, 23.462], [10.356, 1.213, 21.636], [5.103, 3.707, 23.4], [0.73, 5.597, 17.505], [8.608, 2.333, 21.929], [6.903, 9.134, 19.374], [0.318, 9.369, 14.977], [1.604, 0.9, 23.457], [3.406, 9.404, 19.22], [3.438, 5.838, 18.282], [5.108, 8.96, 23.408], [5.108, 7.584, 21.939], [2.896, 4.726, 15.503], [2.03, 1.131, 15.47], [3.358, 10.248, 23.034], [1.68, 3.828, 19.344], [10.358, 10.25, 23.032], [10.435, 8.76, 17.409], [3.356, 1.214, 21.642], [8.607, 6.147, 23.459], [5.102, 6.146, 23.462], [6.861, 8.992, 21.457], [10.346, 8.969, 19.346], [10.356, 6.466, 21.64], [8.948, 1.654, 17.892], [6.864, 8.069, 17.676], [1.605, 6.146, 23.455], [3.356, 6.467, 21.639], [1.603, 3.707, 23.395], [6.856, 6.468, 21.647], [1.562, 9.928, 19.643], [3.35, 3.736, 21.445], [10.354, 4.996, 23.024], [2.622, 8.433, 17.534], [10.356, 8.987, 21.454], [5.277, 10.425, 19.483], [0.338, 5.352, 19.492], [3.352, 4.997, 23.026], [5.105, 2.332, 21.933], [9.606, 3.264, 16.845], [3.918, 3.131, 17.598], [6.858, 10.25, 23.038], [4.523, 6.87, 16.152], [1.605, 2.332, 21.926], [7.18, 3.977, 19.262], [1.61, 8.958, 23.403], [8.605, 3.708, 23.398], [10.351, 3.738, 21.441], [2.536, 6.605, 16.724], [10.356, 7.709, 14.094], [5.486, 6.567, 17.952], [8.52, 10.212, 18.694], [6.854, 3.741, 21.447], [6.857, 1.218, 21.648], [8.608, 8.959, 23.411], [6.826, 5.195, 17.396], [3.286, 9.377, 14.907], [6.855, 4.997, 23.031], [3.749, 4.131, 19.358], [1.436, 10.028, 16.683], [8.596, 7.914, 19.889], [8.611, 0.901, 23.459], [5.046, 1.458, 18.137], [3.289, 0.397, 17.863], [5.499, 5.172, 19.55], [8.929, 5.118, 19.045], [7.977, 4.533, 14.902], [3.365, 8.99, 21.452], [8.605, 2.497, 19.808], [8.608, 7.586, 21.94], [0.598, 3.891, 14.666], [8.948, 5.415, 16.704], [7.748, 9.641, 12.131], [6.922, 2.531, 17.911], [0.096, 8.034, 12.134], [9.698, 10.073, 11.242], [8.921, 7.284, 15.435], [9.85, 6.314, 11.012], [8.38, 9.197, 16.384], [5.204, 9.917, 12.765], [6.816, 2.082, 14.914], [7.189, 4.146, 12.595], [1.098, 7.254, 19.764], [6.699, 9.704, 14.865], [4.27, 3.742, 13.104], [5.206, 8.291, 14.161], [1.528, 3.012, 16.883], [5.073, 7.878, 19.626], [9.128, 2.391, 14.482], [5.387, 3.985, 14.974]]}, "notes_on_the_results": {"known_limit": "Where our DFT code holds a lanthanide's 4f shell in the core, it uses pslibrary's PAW files with an added f projector. That projector was set by agreement with VASP, so a repeat in VASP isn't wholly independent. "}, "run_times": ["melt and quench of 2 cells with the learned potential PET-MAD, 64 runs (164 atoms): 3,372 to 6,911 s each on 4 vCPUs (AMD EPYC).", "r²SCAN relaxation in our DFT code, 128 runs (164 atoms): 130 to 1,704 s each on 16 vCPUs (AMD EPYC, Intel Xeon).", "HSE06 single point in our DFT code, 4 runs (164 atoms): 450 to 790 s each on 16 vCPUs (AMD EPYC)."]}